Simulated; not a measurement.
{"formula": "RbFeIrAs2", "space_group": "I-4m2", "property": "Mössbauer parameters", "of": {"nucleus": "193Ir"}, "method": {"name": "r²SCAN", "program": "dft", "known_error": "These runs use the DFT code's usual PAW data, as the ground state did."}, "notes": ["The hyperfine field rests on the calculated magnetic order, leaves out its orbital and dipolar parts, which can be as large, and isn't given as a value. It has hardly been tested at this nucleus, and may be several times off.", "Spin–orbit coupling is left out, which can move the gradients at and beside Ir. In our tests it moved some heavy elements' by next to nothing, and Bi's in Bi₂Se₃ by over half.", "The gradients are those of the magnetic state, whose order, uneven filling of the orbitals or slight distortion can give a site a gradient or an asymmetry that the structure's symmetry forbids.", "The remaining notes are on the crystal's structure and ground state.", "r²SCAN puts the magnetic metals Cr, Fe and Co too low in energy beside many of their compounds, so one that has been made can seem unstable, most of all where that element is among its competing phases.", "r²SCAN can give a metal moments that are too large, or that the real one lacks, and can choose the wrong order."], "structure": {"cell": {"a": 3.983, "c": 14.154}, "sites": [["Rb", "2a", 0, 0, 0], ["Fe", "2c", 0, 0.5, 0.25], ["Ir", "2d", 0, 0.5, 0.75], ["As", "4e", 0, 0, 0.3473]], "relaxed_in": "r²SCAN", "starting_structure": "a calculated one from the Open Quantum Materials Database"}, "values": {"sites": {"Ir": {"isomer_shift_mm_per_s": -0.19, "quadrupole_splitting_mm_per_s": 1.87, "Vzz_1e21_V_per_m2": 12.1, "asymmetry": 0.01, "Vzz_axis": "along c", "contact_hyperfine_field_T": null}}}, "ground_state": {"method": "r²SCAN", "program": "dft", "energy_above_hull_meV_per_atom": 41, "magnetic_order": "antiferromagnetic"}, "notes_on_the_results": {"notes": ["The parameters are for atoms at rest. Velocities are for the γ ray of 73 keV. The splitting has the sign of eQVzz, for the ground level's tabulated quadrupole moment Q of +751 mb (Stone, IAEA, INDC(NDS)-0833, 2021).", "At Ir the calculation gives a contact hyperfine field of size 0.4 T.", "By Löwdin's projections in the DFT code, Ir's d orbitals hold 8.11 electrons, and dxy + dx²−y² − (dxz + dyz)/2 − dz² is −0.13, with z along the axis of Vzz. These counts move charge from anions to cations, so they compare only between sites with like neighbours, and to about 0.03 electron. A positive imbalance makes Vzz more positive, but uneven p orbitals, which aren't counted, often outweigh it.", "The isomer shift is against Ir metal, from the density at the nucleus by a straight line that is fitted to the measured shifts of 7 sites. So few sites make the known error itself unsure, and five of them are complex ions, which we calculated in salts of our own choice."]}, "run_times": {"this_property": ["r²SCAN single point with electric field gradients (10 atoms, 1,728 k-points, spin-polarised): 1.9 min on 16 vCPUs (Intel Xeon).", "r²SCAN single point with electric field gradients on a coarser k-mesh as a check (10 atoms, 864 k-points, spin-polarised): 75 s on 16 vCPUs (Intel Xeon).", "r²SCAN single point (10 atoms, 420 k-points, spin-polarised): 40 s on 16 vCPUs (AMD EPYC).", "Together these used 60 vCPU-minutes."]}}